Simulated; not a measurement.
{"formula": "VZn2Al8", "space_group": "C2/m", "property": "relaxed structure and formation energy", "method": {"name": "r²SCAN", "program": "dft", "known_error": "On magnetic metals in our tests, it missed measured formation enthalpies by 0.08 eV per atom and volumes by 2% on average. Its competing phases and elements may have used any of our builds. Put on one zero, their energies agreed within 0.13 meV per atom in nine of ten, but about one magnetic run in fifty ended in another state."}, "notes": ["A learned potential took the relaxation's first steps, and DFT finished it. No distortion of lower symmetry was looked for, except any that an order of spins or orbitals brings, so the crystal may be unstable against one.", "The hull is built from a list of measured and predicted phases of these elements, in the same method. Most of those were relaxed by a learned potential and then loosely by DFT, which in a few left the potential's cell as it was.", "In our tests the cohesive energies of 22 transition metals missed by 0.4 eV per atom on average, and a compound carries its elements' errors in proportion.", "The states at the Fermi level are averaged over about 0.1 eV.", "A label such as Al1 counts that element's sites, in the structure's order.", "The formation energy is relative to bcc V, hcp Zn and fcc Al.", "Our list of phases has no other structure of this formula, so none was compared.", "r²SCAN can give a metal moments that are too large, or that the real one lacks, and can choose the wrong order."], "structure": {"cell": {"a": 14.197, "b": 3.84, "c": 6.393, "beta": 103.45}, "sites": [["V", "2a", 0, 0, 0], ["Zn", "4i", 0.28, 0, 0.3839], ["Al", "4i", 0.0918, 0, 0.4337], ["Al", "4i", 0.1804, 0, 0.9001], ["Al", "4i", 0.3637, 0, 0.8318], ["Al", "4i", 0.4559, 0, 0.2748]], "relaxed_in": "r²SCAN", "before_relaxation": {"source": "a calculated one from the Alexandria database", "space_group": "C2/m", "cell": {"a": 14.178, "b": 3.841, "c": 6.529, "beta": 102.26}, "sites": [["V", "2a", 0, 0, 0], ["Zn", "4i", 0.2833, 0, 0.3911], ["Al", "4i", 0.0905, 0, 0.4223], ["Al", "4i", 0.1795, 0, 0.8962], ["Al", "4i", 0.3651, 0, 0.84], ["Al", "4i", 0.4562, 0, 0.2743]]}}, "values": {"formation_energy_eV_per_atom": -0.06, "energy_above_hull_meV_per_atom": 62, "cohesive_energy_eV_per_atom": 3.36, "band_gap_eV": 0.0, "states_at_fermi_level_per_eV_per_atom": 0.37, "unenhanced_sommerfeld_coefficient_mJ_per_K2_per_mol_of_atoms": 0.87, "density_g_per_cm3": 3.9, "volume_Å3_per_atom": 15.41, "magnetic_order": "antiferromagnetic", "kind_of_order_is_decided_in_this_method": true, "net_moment_μB_per_formula_unit": 0.0, "dimensions_of_bonding": 3, "is_polar": false, "nearest_neighbours_Å": {"Zn–Zn": 2.68, "Zn–Al": 2.72, "Al–Al": 2.73, "V–Al": 2.76}, "neighbours": {"V": "12 Al (4 at 2.76, 4 at 2.77 and 4 at 2.78 Å) [cuboctahedron]", "Zn": "2 Zn at 2.68 Å and 10 Al at 2.72 to 3.09 Å [cuboctahedron]", "Al1": "3 Zn (2 at 2.72 and 1 at 2.76 Å), 8 Al at 2.73 to 2.95 Å and 1 V at 2.78 Å [cuboctahedron]", "Al2": "8 Al at 2.74 to 2.95 Å, 1 V at 2.78 Å and 3 Zn (2 at 2.79 and 1 at 3.09 Å) [cuboctahedron]", "Al3": "7 Al at 2.73 to 2.83 Å, 2 V at 2.76 Å and 3 Zn (1 at 2.83 and 2 at 2.90 Å) [cuboctahedron]", "Al4": "9 Al at 2.74 to 2.86 Å, 1 Zn at 2.75 Å and 2 V at 2.77 Å [cuboctahedron]"}, "shortest_distances_of_other_pairs_Å": {"V–V": 3.84}, "lowest_mixture_of_other_formulas": [{"formula": "Al", "share_of_atoms": 0.455}, {"formula": "VAl3", "space_group": "I4/mmm", "share_of_atoms": 0.364, "formation_energy_eV_per_atom": -0.336, "structure_is_from": "the Materials Project"}, {"formula": "Zn", "share_of_atoms": 0.182}], "energy_above_that_mixture_meV_per_atom": 62}, "run_times": {"relaxation_and_ground_state": ["The learned potential PET-OMat, first guess at the structure, which DFT may not use (11 atoms): 11 s on 4 vCPUs (AMD EPYC).", "r²SCAN single point, 3 runs (11 atoms): from 15 s (200 k-points, light settings) to 23 s (72 k-points, spin-polarised) on 4 vCPUs (Intel Xeon), summing to 57 s.", "r²SCAN single point, 14 runs (spin-polarised): from 7 s (11 atoms, 200 k-points, light settings) to 81 s (22 atoms, 280 k-points) on 16 vCPUs (Intel Xeon), summing to 4.5 min.", "r²SCAN relaxation, 6 runs (spin-polarised): from 19 s (11 atoms, 240 k-points, 6 steps) to 99 s (22 atoms, 280 k-points, 4 steps) on 16 vCPUs (Intel Xeon), summing to 4.7 min.", "r²SCAN single point with band energies (22 atoms, 280 k-points, bands at 370 k-points, spin-polarised): 84 s on 16 vCPUs (Intel Xeon).", "Together these used 2.9 vCPU-hours."]}}